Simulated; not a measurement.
{"material": "amorphous LuTaO₄ on GaN", "family": "amorphous insulators on GaN and silicon carbide", "design": {"channel": "GaN", "host": "Lu", "guest": "Ta", "share": 0.5, "nitrogen": 0}, "what": "one cell of amorphous LuTaO₄", "formula": "Lu16Ta16O64", "method": "Quenched from the melt with the learned potential PET-MAD, which also gave the vibrations, and relaxed with its cell in r²SCAN (our DFT code). The gap with vibrations is from one snapshot, so its difference from the gap at rest is noisy. A gap is at Γ. It passes over one filled level for every 20 anions, and up to as many empty ones that are spread over fewer than ten atoms. The optical permittivity is from r²SCAN in VASP.", "check_against_measurements": {"summary": "Barriers for holes were compared with 18 photoemission values from three groups, mostly of simple oxides on GaN. A change of insulator within one group's values was 0.63 eV off, against 1.03 eV for predicting no change, but among the metal oxides alone it was hardly better than predicting no change. Barriers for electrons failed the same check (1.6 eV off, no better than no change), and oxynitrides, the interface's own dipole and the other properties are unchecked.", "properties": {"barrier for holes": {"bar": "missed, with an error in a change of 0.63 eV, where 0.5 was allowed and predicting no change gives 1.03", "least_change_taken_as_resolved": "0.65 eV"}}, "failed": {"barrier for electrons": "an error in a change of 1.63 eV, against a bar of 0.50 and 1.60 for predicting no change"}}, "known_limit": "Against 12 measured cases on GaN and SiC, ten of this method's conduction edges were within about 0.8 eV, as often high as low. MgO's was about 3 eV too low, and that of an oxide of Al and Ti 1.5 eV too high. So a change in the barrier for electrons between insulators was no better than predicting none.", "caveats": ["By our own rule, a cell is partly crystallised if its cations' strongest Bragg peak is over half a perfect crystal's. Glassy ones have 0.15 to 0.4 of it, and some lie between.", "The hybrid's gaps of these glasses can miss those of real films by about 2 eV either way. Silica's is 9.9 eV against a measured 8.9 (Afanas'ev and Stesmans, 2000), and MgO's barriers on GaN are 2.3 eV for holes and 0.1 for electrons, against a measured 1.2 and 2.8 (Supardan and colleagues, 2019)."], "quench_ps": 13.8, "partly_crystallised": false, "density_g_cm3": 8.523, "optical_permittivity_zz": 3.912, "gap_ev": {"r2scan": 4.107, "hse06": 5.264, "dielectric_dependent_pbe0": 6.086, "dielectric_dependent_pbe0_with_vibrations": 5.738}, "cations": {"Lu": {"anions_around": 6.688, "median_bond_angstrom": 2.252}, "Ta": {"anions_around": 5.875, "median_bond_angstrom": 1.97}}, "largest_force_left_ev_angstrom": 0.066, "structure_from_learned_potential": {"lattice_angstrom": [[11.002, 0.0, 0.0], [0.0, 11.002, 0.0], [0.0, 0.0, 11.002]], "sites_fractional": [["O", 0.9886, 0.6085, 0.9031], ["Ta", 0.3709, 0.0751, 0.3609], ["O", 0.9491, 0.8983, 0.898], ["O", 0.6667, 0.7061, 0.862], ["Ta", 0.0316, 0.3406, 0.7713], ["Ta", 0.0254, 0.8551, 0.0481], ["O", 0.1699, 0.7845, 0.9452], ["O", 0.3798, 0.8632, 0.0303], ["O", 0.2814, 0.976, 0.2522], ["O", 0.6295, 0.7449, 0.1963], ["Lu", 0.6359, 0.0858, 0.0749], ["O", 0.7744, 0.8026, 0.4134], ["Ta", 0.7856, 0.79, 0.216], ["O", 0.2271, 0.0981, 0.4524], ["Ta", 0.2511, 0.3939, 0.0072], ["Lu", 0.4068, 0.6597, 0.5835], ["Lu", 0.0901, 0.026, 0.2928], ["O", 0.7853, 0.1726, 0.9694], ["Lu", 0.6041, 0.8739, 0.5319], ["O", 0.1193, 0.9914, 0.0799], ["O", 0.9514, 0.3627, 0.2971], ["Lu", 0.3161, 0.0411, 0.0669], ["O", 0.1323, 0.3138, 0.9122], ["O", 0.7856, 0.1833, 0.6813], ["O", 0.323, 0.6993, 0.233], ["O", 0.9982, 0.6455, 0.4694], ["O", 0.9683, 0.4043, 0.6163], ["O", 0.1084, 0.8651, 0.4085], ["O", 0.844, 0.6266, 0.2696], ["O", 0.72, 0.9709, 0.2333], ["Lu", 0.1538, 0.6922, 0.3308], ["O", 0.2404, 0.9323, 0.6433], ["O", 0.7661, 0.8868, 0.7291], ["O", 0.3407, 0.2406, 0.0367], ["O", 0.9446, 0.8998, 0.2024], ["O", 0.7081, 0.2241, 0.2674], ["O", 0.9876, 0.9468, 0.6202], ["O", 0.6095, 0.3163, 0.5601], ["Ta", 0.725, 0.3315, 0.9499], ["Ta", 0.4239, 0.3697, 0.5404], ["Lu", 0.5098, 0.5679, 0.8451], ["Lu", 0.7685, 0.4203, 0.6524], ["O", 0.5348, 0.7157, 0.45], ["O", 0.2967, 0.4144, 0.1755], ["O", 0.5864, 0.2926, 0.0453], ["Ta", 0.1123, 0.3639, 0.2559], ["O", 0.6635, 0.9315, 0.9652], ["Ta", 0.6205, 0.867, 0.8172], ["Ta", 0.6191, 0.1651, 0.6531], ["O", 0.0819, 0.4253, 0.0995], ["O", 0.6801, 0.0653, 0.4961], ["O", 0.0571, 0.7295, 0.7101], ["O", 0.0898, 0.7089, 0.1441], ["O", 0.053, 0.1787, 0.7209], ["O", 0.5773, 0.4579, 0.2514], ["Ta", 0.8324, 0.6463, 0.4709], ["Lu", 0.947, 0.5666, 0.0835], ["O", 0.227, 0.5667, 0.9783], ["O", 0.3212, 0.6602, 0.7767], ["O", 0.1654, 0.2048, 0.2436], ["Lu", 0.9039, 0.0416, 0.761], ["O", 0.6017, 0.2349, 0.8141], ["O", 0.5213, 0.7773, 0.6918], ["O", 0.2877, 0.1277, 0.8362], ["O", 0.8552, 0.7463, 0.0594], ["O", 0.1408, 0.4868, 0.7514], ["Lu", 0.4625, 0.3112, 0.2059], ["O", 0.9249, 0.0997, 0.3741], ["O", 0.2205, 0.6852, 0.5289], ["O", 0.7991, 0.4333, 0.0715], ["O", 0.4705, 0.491, 0.6623], ["O", 0.4037, 0.5039, 0.4388], ["O", 0.4287, 0.2125, 0.6697], ["Ta", 0.4265, 0.2164, 0.8693], ["O", 0.4833, 0.08, 0.9549], ["Lu", 0.8615, 0.7256, 0.8139], ["O", 0.5681, 0.005, 0.7013], ["Ta", 0.1163, 0.8448, 0.5809], ["O", 0.4588, 0.9712, 0.4533], ["O", 0.4491, 0.6248, 0.0277], ["O", 0.8788, 0.3573, 0.835], ["O", 0.8069, 0.6308, 0.6408], ["Ta", 0.1596, 0.6482, 0.8269], ["Lu", 0.4991, 0.6265, 0.2851], ["Ta", 0.3121, 0.7157, 0.0612], ["Lu", 0.1273, 0.5019, 0.551], ["O", 0.4261, 0.2495, 0.3979], ["Lu", 0.2395, 0.1318, 0.6462], ["O", 0.4675, 0.1096, 0.2051], ["O", 0.2547, 0.3442, 0.5762], ["O", 0.3874, 0.3987, 0.8875], ["O", 0.7656, 0.4893, 0.4568], ["Lu", 0.7618, 0.4159, 0.2711], ["O", 0.6724, 0.4552, 0.83], ["Ta", 0.7638, 0.0891, 0.3495], ["O", 0.157, 0.4941, 0.3606]]}, "structure_after_r2scan": {"lattice_angstrom": [[10.809, -0.002, 0.075], [-0.002, 10.935, -0.295], [0.075, -0.295, 11.083]], "sites_fractional": [["O", 0.9797, 0.6324, 0.8993], ["Ta", 0.3825, 0.0662, 0.3518], ["O", 0.9442, 0.9016, 0.9042], ["O", 0.6097, 0.7269, 0.8587], ["Ta", 0.0323, 0.337, 0.7642], ["Ta", 0.026, 0.8509, 0.0449], ["O", 0.1762, 0.7852, 0.9481], ["O", 0.3918, 0.8464, 0.0253], ["O", 0.2883, 0.9659, 0.2428], ["O", 0.626, 0.7454, 0.2092], ["Lu", 0.6516, 0.0795, 0.0695], ["O", 0.781, 0.8196, 0.4141], ["Ta", 0.7862, 0.7887, 0.2247], ["O", 0.2378, 0.0919, 0.4469], ["Ta", 0.2501, 0.3864, 0.005], ["Lu", 0.4122, 0.6657, 0.5922], ["Lu", 0.0958, 0.0213, 0.2935], ["O", 0.7938, 0.1682, 0.9515], ["Lu", 0.6106, 0.8845, 0.5442], ["O", 0.1209, 0.9898, 0.0802], ["O", 0.9483, 0.3435, 0.2951], ["Lu", 0.3226, 0.0279, 0.0622], ["O", 0.1354, 0.305, 0.9039], ["O", 0.793, 0.1884, 0.6839], ["O", 0.3251, 0.6992, 0.2407], ["O", 0.9884, 0.6582, 0.4783], ["O", 0.9609, 0.4079, 0.6202], ["O", 0.1041, 0.8644, 0.4073], ["O", 0.8492, 0.6281, 0.2697], ["O", 0.7257, 0.9736, 0.2271], ["Lu", 0.1479, 0.6862, 0.3295], ["O", 0.229, 0.9359, 0.6377], ["O", 0.7361, 0.9002, 0.7352], ["O", 0.3453, 0.2273, 0.0258], ["O", 0.9505, 0.8934, 0.2039], ["O", 0.7111, 0.2248, 0.2671], ["O", 0.9685, 0.9239, 0.6318], ["O", 0.6179, 0.3263, 0.5601], ["Ta", 0.7282, 0.3303, 0.9461], ["Ta", 0.4228, 0.3727, 0.5384], ["Lu", 0.5003, 0.5606, 0.8532], ["Lu", 0.7648, 0.4437, 0.6539], ["O", 0.5737, 0.7002, 0.4714], ["O", 0.2953, 0.4076, 0.1731], ["O", 0.5919, 0.2807, 0.0449], ["Ta", 0.1111, 0.3572, 0.2551], ["O", 0.6919, 0.9197, 0.9601], ["Ta", 0.5785, 0.9018, 0.8277], ["Ta", 0.6279, 0.1783, 0.645], ["O", 0.0782, 0.4163, 0.1006], ["O", 0.6805, 0.0733, 0.4952], ["O", 0.0811, 0.7069, 0.6923], ["O", 0.098, 0.7043, 0.1389], ["O", 0.0534, 0.1721, 0.7103], ["O", 0.5779, 0.4575, 0.2504], ["Ta", 0.8174, 0.6616, 0.4823], ["Lu", 0.95, 0.5639, 0.071], ["O", 0.2211, 0.5585, 0.9766], ["O", 0.3252, 0.6553, 0.7808], ["O", 0.1754, 0.1999, 0.2456], ["Lu", 0.8923, 0.0404, 0.7723], ["O", 0.6055, 0.2471, 0.8136], ["O", 0.4969, 0.8158, 0.6875], ["O", 0.2996, 0.1097, 0.8213], ["O", 0.8473, 0.7432, 0.0603], ["O", 0.1417, 0.4802, 0.7544], ["Lu", 0.4647, 0.3069, 0.2038], ["O", 0.9297, 0.1023, 0.3749], ["O", 0.231, 0.6884, 0.5146], ["O", 0.7991, 0.4315, 0.0753], ["O", 0.4773, 0.496, 0.6622], ["O", 0.4072, 0.5056, 0.4406], ["O", 0.4293, 0.2288, 0.6673], ["Ta", 0.4322, 0.207, 0.8615], ["O", 0.5008, 0.0523, 0.9338], ["Lu", 0.809, 0.7503, 0.8544], ["O", 0.5532, 0.032, 0.7003], ["Ta", 0.1082, 0.8387, 0.5767], ["O", 0.4711, 0.9586, 0.4347], ["O", 0.442, 0.6029, 0.0403], ["O", 0.8891, 0.3657, 0.8488], ["O", 0.7945, 0.6485, 0.651], ["Ta", 0.1565, 0.6473, 0.8285], ["Lu", 0.5012, 0.626, 0.3011], ["Ta", 0.3106, 0.7067, 0.0699], ["Lu", 0.1187, 0.5172, 0.5584], ["O", 0.4359, 0.2449, 0.3956], ["Lu", 0.2419, 0.1319, 0.6389], ["O", 0.4733, 0.1023, 0.1927], ["O", 0.2512, 0.3512, 0.5698], ["O", 0.3882, 0.3856, 0.8841], ["O", 0.7673, 0.4983, 0.4592], ["Lu", 0.767, 0.4202, 0.2721], ["O", 0.6798, 0.4671, 0.8422], ["Ta", 0.767, 0.0934, 0.348], ["O", 0.146, 0.4905, 0.3662]]}, "run_times": ["r²SCAN and HSE06 on the channel's crystal in our DFT code (4 atoms): 11 s on 16 vCPUs (Intel Xeon).", "melt, quench and vibrations of the glass with PET-MAD, 6 runs (96 atoms): 1,146 to 2,656 s each on 4 vCPUs (AMD EPYC, Intel Xeon).", "r²SCAN relaxation of the glass in our DFT code, 6 runs (96 atoms): 163 to 670 s each on 16 vCPUs (AMD EPYC, Intel Xeon).", "levels of the glass in our DFT code, once with HSE06 and twice with dielectric-dependent PBE0, 6 runs (96 atoms): 315 to 1,113 s each on 16 vCPUs (AMD EPYC, Intel Xeon).", "melt and quench of the insulator on the channel with PET-MAD, 10 runs (279 atoms): 763 to 3,593 s each on 16 vCPUs (AMD EPYC, Intel Xeon).", "r²SCAN relaxation of the stack in our DFT code, 10 runs (369 atoms): 353 to 608 s each on 16 vCPUs (AMD EPYC, Intel Xeon)."]}